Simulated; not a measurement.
{"material": "amorphous SiO₂/largely crystalline HfO₂ with an oxide layer of 50% La and 50% Mo", "family": "dipole layers between amorphous silica and largely crystalline hafnia", "design": {"dopant": "La", "codopant": "Mo", "share": 50}, "added_cations_1e14_per_cm2": {"La": 3.63, "Mo": 3.63}, "method": "Learned potentials made this structure. NEP89 quenched the two films, and PET-MAD relaxed them, and then, with every mass set to 25 u, melted the middle of the stack at 5000 K, held it at 3200 K for 4.5 ps, cooled it to 1400 K in 9 ps and then to 100 K, and relaxed it. r²SCAN at 500 eV (PAW, Γ point, dipole correction) then relaxed it for up to 12 steps, towards 0.12 eV/Å. Atoms tagged 0 stayed where the potentials put them, and those tagged 2 moved as one body. The undoped stacks' and crystalline oxides' values were calculated beforehand in the DFT code, with the same PAW files. A threshold shift is the vacuum step of a blank, which is the same stack with a layer of HfO₂, less this stack's.", "check_against_measurements": "This method missed its check: for six elements, differences between mean shifts were 0.32 V off, where 0.25 was allowed and predicting no change gives 0.44. That supports a large change's direction, and not its size. The other quantities are unchecked. No measured shift was compared for Mo.", "limits": "There is no silicon channel, gate metal or fixed charge, and the layer was put at the interface by hand. The potentials have no explicit long-range electrostatics. PET-MAD's energies favour large dipoles more than r²SCAN's do, so it probably exaggerates differences between layers. The slab's free faces can set its gap. The melt's height is fixed by an assumed volume for each oxide, which the added thickness mostly repeats.", "note": "This is one small glass. Its step scatters from glass to glass by 0.6 to 1.2 V, depending on the layer, so only the mean of many is a prediction. A state's shares are as the DFT code divides it among the atoms, and another division would give other shares.", "zero_of_the_shifts": "The blank only adds HfO₂ to HfO₂, which should shift nothing, yet its vacuum step lies 0.26 ± 0.05 V from that of the stack with no layer, for an unknown cause. So the zero of these shifts is unsure by about that much, and those from the blank were mostly more negative than the measured ones.", "threshold_shift_of_all_cells_V": {"mean": -0.446, "standard_error": 0.066, "cells": 127, "mean_from_the_stack_with_no_layer": -0.179}, "r2SCAN": {"vacuum_step_hafnia_less_silica_eV": -1.635, "slab_gap_eV": 3.094, "highest_filled_state_shares": {"O": 0.95, "Si": 0.01, "Hf": 0.02, "La": 0.02, "Mo": 0.0}, "lowest_empty_state_shares": {"O": 0.39, "Si": 0.0, "Hf": 0.03, "La": 0.04, "Mo": 0.54}, "threshold_shift_V": 0.339, "largest_force_left_eV_per_angstrom": 0.552, "dopants": {"La": {"effective_coordination_number": 5.42, "oxygen_bond_angstrom": 2.39, "share_of_its_oxygens_on_Si": 0.22, "share_of_its_oxygens_on_Hf": 0.39}, "Mo": {"effective_coordination_number": 3.88, "oxygen_bond_angstrom": 1.778, "share_of_its_oxygens_on_Si": 0.06, "share_of_its_oxygens_on_Hf": 0.31}}, "Si_O_Si_bridges": 44, "oxygens_on_one_Si": 8, "O_O_bonds": 0}, "structure_from_the_learned_potentials": {"cell_angstrom": [10.5, 10.5, 30.0], "elements": "O O Si O O O O Si O O O Si O O O Si O Si Si O O O O O O O Si O Si Si O O O Si O O Si O Si O Si O O O O Si O O Si O Si O O O O Si O O Si O O Si Si O O Si Si O Si Si O O O O Hf O O O O O O O O O Hf Hf O Hf Hf O O Hf O Hf O O O Hf O Hf Hf O O O O O O Hf Hf O O O Hf Hf O O Hf O Hf O O Hf O O O Hf O O O O Hf Hf O Hf O O O Hf O O O O Hf Hf O O O La Mo Mo O O O O O La Mo O La O O O O O O Mo La O O O", "tags": "10001001100001100100101100100110101011111001100111110011100001001111001122121112221222121112211211212121222122111212121122221221111222112111212111111111111111111111111111", "positions_angstrom": [[6.321, 9.039, 9.829], [10.329, 9.98, 5.384], [3.38, 1.358, 6.087], [6.757, 5.049, 8.28], [0.938, 9.366, 9.73], [6.169, 8.656, 5.583], [4.841, 9.188, 7.766], [2.135, 9.236, 13.634], [0.06, 5.646, 14.703], [3.032, 5.545, 5.158], [8.821, 7.913, 5.46], [7.364, 7.682, 6.127], [7.902, 3.769, 6.312], [8.272, 7.423, 10.317], [3.066, 2.114, 10.264], [0.332, 0.782, 6.202], [10.494, 8.426, 7.492], [4.165, 2.066, 9.079], [10.331, 9.633, 8.581], [9.469, 2.91, 8.308], [9.215, 5.09, 9.91], [4.723, 3.605, 8.908], [5.718, 5.312, 10.882], [5.234, 0.871, 9.398], [10.488, 4.592, 6.603], [1.016, 7.548, 5.193], [10.048, 3.75, 9.565], [3.54, 8.05, 5.821], [9.413, 3.357, 6.747], [1.392, 6.686, 12.274], [10.012, 2.711, 10.794], [0.295, 0.471, 7.805], [1.719, 7.616, 13.572], [10.304, 8.426, 5.862], [1.845, 2.455, 12.618], [1.853, 0.997, 5.766], [2.186, 8.981, 10.68], [2.143, 7.38, 11.009], [2.507, 3.853, 13.241], [1.837, 1.671, 16.256], [3.276, 2.072, 11.868], [9.912, 2.078, 5.88], [6.963, 6.157, 5.823], [7.011, 3.413, 10.492], [0.957, 4.437, 9.075], [3.625, 4.202, 5.925], [1.872, 6.428, 7.324], [2.04, 9.76, 12.101], [7.698, 8.462, 9.217], [3.615, 9.344, 10.024], [6.016, 4.355, 9.548], [3.964, 3.482, 12.541], [3.558, 1.579, 7.694], [3.666, 2.724, 5.235], [2.453, 3.87, 14.852], [4.982, 9.759, 9.274], [3.634, 9.267, 14.237], [4.324, 0.111, 5.62], [2.386, 6.914, 5.84], [5.187, 4.408, 6.292], [7.48, 7.823, 7.726], [9.003, 6.202, 11.05], [4.714, 9.126, 6.164], [2.556, 3.998, 7.148], [10.314, 6.621, 11.876], [6.788, 4.417, 11.817], [3.005, 2.789, 16.0], [1.904, 5.19, 12.591], [6.7, 4.818, 6.669], [1.29, 4.928, 7.56], [10.001, 10.416, 11.881], [8.803, 9.663, 9.1], [6.378, 5.818, 24.777], [1.128, 8.572, 23.017], [1.126, 10.445, 16.613], [1.12, 5.844, 22.825], [2.92, 7.301, 21.008], [2.581, 9.137, 17.23], [8.144, 4.896, 19.209], [4.632, 8.574, 23.005], [4.63, 0.599, 22.82], [6.378, 0.568, 24.773], [8.412, 2.395, 16.172], [2.876, 5.82, 24.771], [9.881, 9.692, 23.314], [8.126, 1.855, 24.41], [0.86, 2.496, 19.598], [8.127, 7.104, 24.407], [2.728, 3.644, 19.362], [6.937, 0.103, 15.94], [6.558, 1.981, 17.954], [4.628, 1.857, 24.404], [4.627, 3.323, 23.014], [4.664, 0.679, 20.734], [6.482, 4.706, 21.171], [9.878, 8.257, 24.842], [8.585, 2.384, 19.609], [7.954, 0.794, 20.654], [6.376, 8.259, 24.829], [4.547, 6.042, 20.718], [4.628, 7.109, 24.398], [2.122, 6.203, 16.543], [6.376, 3.009, 24.838], [4.636, 9.978, 19.152], [1.124, 3.32, 23.014], [9.875, 5.815, 24.777], [8.134, 8.569, 23.017], [2.858, 8.719, 19.357], [9.873, 4.439, 23.307], [9.874, 3.007, 24.835], [6.231, 7.252, 20.906], [7.57, 1.091, 12.07], [8.08, 6.23, 20.737], [2.874, 4.44, 23.307], [6.194, 1.981, 20.629], [2.881, 8.259, 24.828], [1.257, 0.844, 20.643], [9.881, 0.567, 24.786], [9.94, 3.906, 19.248], [1.218, 5.013, 19.202], [2.875, 3.008, 24.834], [2.881, 9.692, 23.303], [8.133, 0.593, 22.829], [4.629, 5.844, 22.821], [9.905, 4.706, 21.124], [1.126, 1.856, 24.406], [2.882, 0.568, 24.771], [2.84, 9.975, 21.136], [2.826, 4.743, 21.194], [6.402, 9.896, 21.143], [6.561, 3.607, 19.349], [6.378, 4.44, 23.308], [8.124, 3.316, 23.014], [1.125, 7.106, 24.406], [1.326, 10.3, 18.992], [4.457, 7.374, 19.028], [8.125, 5.843, 22.825], [1.127, 6.304, 20.765], [4.655, 4.411, 19.444], [9.85, 10.462, 20.974], [1.123, 0.597, 22.825], [7.656, 10.242, 18.905], [6.384, 9.692, 23.303], [6.19, 8.541, 19.308], [3.154, 1.947, 20.424], [4.235, 0.909, 12.339], [1.118, 9.865, 14.73], [3.799, 7.803, 15.898], [0.391, 6.045, 16.385], [6.552, 6.17, 16.508], [6.717, 3.643, 13.224], [9.629, 2.137, 13.611], [10.11, 4.613, 17.226], [9.633, 0.182, 17.17], [7.891, 7.489, 19.067], [8.793, 4.089, 14.504], [7.828, 1.008, 17.104], [6.107, 7.832, 17.123], [9.764, 8.781, 18.935], [10.217, 7.621, 16.792], [8.102, 6.065, 15.709], [8.058, 5.437, 12.167], [9.814, 7.29, 20.921], [6.332, 4.737, 17.49], [3.106, 3.502, 17.438], [9.282, 1.427, 12.016], [5.729, 1.428, 13.865], [1.229, 7.609, 19.179], [4.356, 2.153, 15.436], [5.347, 6.004, 15.261]]}, "structure_after_r2SCAN": {"cell_angstrom": [10.5, 10.5, 30.0], "elements": "O O Si O O O O Si O O O Si O O O Si O Si Si O O O O O O O Si O Si Si O O O Si O O Si O Si O Si O O O O Si O O Si O Si O O O O Si O O Si O O Si Si O O Si Si O Si Si O O O O Hf O O O O O O O O O Hf Hf O Hf Hf O O Hf O Hf O O O Hf O Hf Hf O O O O O O Hf Hf O O O Hf Hf O O Hf O Hf O O Hf O O O Hf O O O O Hf Hf O Hf O O O Hf O O O O Hf Hf O O O La Mo Mo O O O O O La Mo O La O O O O O O Mo La O O O", "tags": "10001001100001100100101100100110101011111001100111110011100001001111001122121112221222121112211211212121222122111212121122221221111222112111212111111111111111111111111111", "positions_angstrom": [[6.313, 9.068, 9.825], [10.329, 9.98, 5.384], [3.38, 1.358, 6.087], [6.757, 5.049, 8.28], [0.893, 9.371, 9.757], [6.169, 8.656, 5.583], [4.841, 9.188, 7.766], [2.099, 9.26, 13.582], [-0.2, 6.12, 14.666], [3.032, 5.545, 5.158], [8.821, 7.913, 5.46], [7.364, 7.682, 6.127], [7.902, 3.769, 6.312], [8.217, 7.432, 10.287], [3.034, 2.128, 10.241], [0.332, 0.782, 6.202], [10.494, 8.426, 7.492], [4.154, 2.075, 9.078], [10.331, 9.633, 8.581], [9.469, 2.91, 8.308], [9.203, 5.096, 9.923], [4.723, 3.605, 8.908], [5.648, 5.45, 10.801], [5.222, 0.881, 9.401], [10.488, 4.592, 6.603], [1.016, 7.548, 5.193], [10.06, 3.777, 9.55], [3.54, 8.05, 5.821], [9.413, 3.357, 6.747], [1.328, 6.71, 12.231], [10.14, 2.78, 10.799], [0.295, 0.471, 7.805], [1.754, 7.615, 13.517], [10.304, 8.426, 5.862], [1.721, 2.411, 12.571], [1.853, 0.997, 5.766], [2.174, 8.973, 10.648], [2.127, 7.374, 10.974], [2.283, 3.858, 13.206], [1.647, 1.683, 16.158], [3.198, 2.108, 11.846], [9.912, 2.078, 5.88], [6.963, 6.157, 5.823], [6.897, 3.494, 10.579], [0.96, 4.47, 9.072], [3.625, 4.202, 5.925], [1.872, 6.428, 7.324], [2.016, 9.767, 12.05], [7.68, 8.485, 9.199], [3.593, 9.348, 9.991], [5.973, 4.408, 9.544], [3.761, 3.543, 12.521], [3.558, 1.579, 7.694], [3.666, 2.724, 5.235], [2.261, 3.926, 14.81], [4.968, 9.771, 9.267], [3.576, 9.33, 14.22], [4.324, 0.111, 5.62], [2.386, 6.914, 5.84], [5.187, 4.408, 6.292], [7.48, 7.823, 7.726], [8.974, 6.243, 11.023], [4.714, 9.126, 6.164], [2.556, 3.998, 7.148], [10.256, 6.765, 11.829], [6.654, 4.587, 11.822], [2.772, 2.848, 15.966], [1.672, 5.168, 12.511], [6.7, 4.818, 6.669], [1.29, 4.928, 7.56], [10.169, 10.844, 12.547], [8.798, 9.671, 9.086], [6.036, 6.243, 24.68], [0.786, 8.997, 22.919], [0.905, 10.458, 16.515], [0.778, 6.27, 22.728], [2.606, 7.653, 20.921], [2.442, 9.33, 17.177], [7.841, 5.191, 19.133], [4.29, 8.999, 22.907], [4.289, 1.024, 22.722], [6.037, 0.993, 24.675], [8.047, 2.576, 15.792], [2.534, 6.245, 24.673], [9.539, 10.117, 23.216], [7.785, 2.28, 24.312], [0.53, 2.817, 19.504], [7.785, 7.529, 24.309], [2.405, 3.956, 19.277], [6.656, 0.318, 15.891], [6.439, 2.389, 17.824], [4.286, 2.282, 24.306], [4.285, 3.748, 22.917], [4.324, 1.046, 20.644], [6.138, 5.088, 21.062], [9.536, 8.682, 24.744], [8.319, 2.735, 19.61], [7.626, 1.16, 20.558], [6.034, 8.685, 24.731], [4.236, 6.399, 20.612], [4.286, 7.534, 24.301], [1.831, 6.388, 16.52], [6.034, 3.434, 24.74], [4.298, 10.323, 19.092], [0.782, 3.745, 22.916], [9.533, 6.24, 24.68], [7.792, 8.994, 22.919], [2.554, 9.029, 19.277], [9.531, 4.864, 23.209], [9.533, 3.432, 24.737], [5.938, 7.638, 20.81], [7.904, 1.787, 12.558], [7.728, 6.567, 20.618], [2.533, 4.865, 23.209], [5.845, 2.339, 20.467], [2.54, 8.684, 24.73], [0.922, 1.153, 20.508], [9.54, 0.992, 24.688], [9.643, 4.252, 19.157], [0.919, 5.34, 19.114], [2.534, 3.434, 24.736], [2.539, 10.117, 23.205], [7.792, 1.018, 22.731], [4.287, 6.269, 22.724], [9.606, 5.081, 21.029], [0.784, 2.281, 24.308], [2.541, 0.993, 24.673], [2.5, 10.332, 21.047], [2.498, 5.116, 21.103], [6.052, 10.283, 21.064], [6.226, 3.965, 19.216], [6.036, 4.866, 23.211], [7.783, 3.741, 22.916], [0.783, 7.531, 24.308], [1.006, 10.584, 18.858], [4.157, 7.688, 18.952], [7.784, 6.268, 22.727], [0.802, 6.642, 20.666], [4.318, 4.741, 19.353], [9.52, 10.789, 20.882], [0.782, 1.022, 22.727], [7.354, 10.561, 18.844], [6.043, 10.117, 23.206], [5.864, 8.937, 19.222], [2.798, 2.288, 20.353], [4.2, 1.003, 12.358], [1.043, 9.84, 14.652], [3.622, 7.879, 15.862], [0.094, 6.494, 16.345], [6.53, 6.783, 16.642], [6.413, 4.003, 13.286], [9.973, 3.081, 13.775], [9.814, 5.007, 17.138], [9.339, 0.513, 17.063], [7.511, 7.729, 18.824], [8.467, 4.536, 14.577], [7.606, 1.296, 16.936], [5.787, 8.403, 17.097], [9.42, 9.106, 18.875], [10.257, 8.245, 16.701], [8.172, 6.661, 16.045], [7.997, 5.528, 12.145], [9.436, 7.64, 20.78], [6.009, 5.322, 17.485], [2.8, 3.603, 17.386], [9.632, 1.936, 12.408], [5.635, 1.692, 13.918], [0.895, 7.938, 19.116], [4.18, 2.274, 15.466], [5.617, 6.606, 15.173]]}, "run_times": ["melt and quench of 2 cells with the learned potential PET-MAD, 64 runs (170 atoms): 2,538 to 6,444 s each on 4 vCPUs (AMD EPYC, Intel Xeon).", "r²SCAN relaxation, 128 runs (170 atoms): 143 to 1,009 s each on 16 vCPUs (AMD EPYC, Intel Xeon).", "HSE06 single point, 4 runs (170 atoms): 505 to 1,265 s each on 16 vCPUs (AMD EPYC, Intel Xeon)."]}